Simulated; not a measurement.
{"formula": "CsLiPr2S4", "space_group": "Cmcm", "property": "refractive index and optical absorption", "method": {"name": "r²SCAN+rVV10 by independent particles, moved to HSE06's gap, without excitons, local fields, phonons or spin–orbit coupling", "program": "our DFT code", "known_error": "We have no test with 4f electrons held in the core, and in our tests on 54 other crystals with direct gaps over 1.2 eV, it missed the refractive index measured below the gap by 3% on average."}, "notes": ["The 4f electrons of Pr are held in the core, so every transition from or to them is missing, and the real crystal can absorb light below these onsets.", "The onsets share the error of HSE06's gap. In our tests on six semiconductors with 4f electrons in the core, HSE06's gap was narrower than the measured one, mostly an edge of absorption, by 0.35 eV on average and by up to 0.6.", "Coordinates of k are in the reciprocal axes of the conventional cell.", "The remaining notes are on the crystal's structure and ground state.", "Pr is calculated as trivalent, with its 4f electrons held in the core, so their moment and levels are left out. Its PAW file is pslibrary's, regenerated with an added f projector that was set by agreement with VASP.", "The gap in r²SCAN+rVV10 is usually too narrow, but the 4f levels that are left out, above all Pr's and Tb's, can really lie inside a wide gap, and make the real one narrower still."], "values": {"refractive_index_at_long_wavelengths": 2.25, "electronic_permittivity": 5.07, "refractive_index_at_589_nm": 2.38, "refractive_index_at_589_nm_by_polarisation": {"along a": 2.41, "along b": 2.34, "along c": 2.38}, "birefringence_at_long_wavelengths": 0.049, "birefringence_at_589_nm": 0.067, "abbe_number": null, "onset_of_direct_absorption_at_1_per_μm_eV": 3.08, "onset_above_band_gap_eV": 0.44, "onset_of_direct_absorption_at_10_per_μm_eV": 3.46, "direct_absorption_at_589_nm_per_μm": 0, "efficiency_of_an_ideal_solar_cell_0.5_μm_thick_by_direct_absorption_percent": 3.7}, "structure": {"cell": {"a": 4.208, "b": 14.246, "c": 14.441}, "sites": [["Cs", "4c", 0, 0.1044, 0.25], ["Li", "4c", 0, 0.8281, 0.25], ["Pr", "8f", 0, 0.366, 0.059], ["S", "4a", 0, 0, 0], ["S", "4c", 0, 0.4119, 0.25], ["S", "8f", 0, 0.2583, 0.6069]], "relaxed_in": "r²SCAN+rVV10", "starting_structure": "a calculated one from the Alexandria database"}, "ground_state": {"method": "r²SCAN+rVV10", "program": "our DFT code", "energy_above_hull_meV_per_atom": 0, "magnetic_order_without_4f_moments": "none"}, "notes_on_the_results": {"notes": ["Every transition is moved up by 0.57 eV, which makes the least direct gap 2.68 eV, as in HSE06. The band gap in HSE06 is 2.64 eV, and without phonons nothing is absorbed between the two.", "The transition across r²SCAN+rVV10's least direct gap, at a point near k = (0, 1, 0.22), is forbidden or nearly so: its Kane energy 2|p|²/m is under 0.01 eV. The first transition at that point whose mean Kane energy is 1 eV or more lies 0.60 eV higher.", "Direct absorption that is under 1 per μm, but can still matter in a thick piece, begins at the least direct gap of 2.68 eV.", "Some polarisation reaches 1 per μm at 3.06 eV, and at 3.24 eV all of them do, a spread of 0.18 eV. By axis, it is first reached at 3.06 eV along a, 3.22 eV along b and 3.24 eV along c.", "Up to 10 eV, the mean ε₂, smoothed by 0.1 eV, has peaks of 6.1 at 4.6 eV and 7.2 at 6.8 eV.", "The mean index rises by 0.1143 from 656 to 486 nm, for an Abbe number of 12.1, which doesn't count, since the crystal absorbs at or near those wavelengths.", "Sunlight (AM1.5G) offers 4.6 mA/cm² above the band gap of 2.64 eV, of which a film 500 nm thick on a mirror, with no reflection at its front, absorbs 1.7. With only the radiative loss of a perfect absorber with that gap, a film's efficiency would be 3.7%."]}, "run_times": {"this_property": ["Our DFT code, HSE06 single point with band energies (16 atoms, 24 k-points, bands at 6 k-points): 4.5 min on 16 vCPUs (Intel Xeon).", "Our DFT code, r²SCAN+rVV10 single point with independent-particle optics (16 atoms, 48 k-points, 24-point k-mesh for the optics, 156 bands, k·p interpolation between the k-points): 4.3 min on 4 vCPUs (Intel Xeon).", "Our DFT code, r²SCAN+rVV10 single point with independent-particle optics (16 atoms, 48 k-points, 1 k-point for the optics, 49 empty bands): 52 s on 4 vCPUs (Intel Xeon).", "Together these used 94 vCPU-minutes."]}}